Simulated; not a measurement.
{"formula": "Ca2Sb2O7", "space_group": "Imma", "property": "point defect", "of": {"defect": "La on Ca's site", "site": ["Ca", "4c", 0.25, 0.25, 0.25]}, "method": {"name": "HSE06 supercell at one k-point, with the atoms held where r²SCAN left them after a search in PBEsol, and corrected for its size", "program": "VASP 6.6.1, with our DFT code for the band gap and the permittivities, and pydefect 0.10.1 for the correction", "known_error": "Twenty donors' levels were 0.13 eV from measured ones on average, but the eight deeper than 0.1 eV were 0.3 off and the worst 1.2."}, "notes": ["Charges from +1 to −1 were calculated, in a supercell of 88 atoms whose images lie 10.5 Å apart. There, at one mean-value k-point, away from Γ, VASP relaxed twelve defect structures with PBEsol, and then, with r²SCAN, the best at each charge that the defect held. A relaxation stops, often at its first step in the second functional, once it is predicted to gain under 4 meV more in the first or 8 meV in the second, and that gain is counted. One that runs out of steps may have up to 50 meV left. The size correction (after Kumagai and Oba) uses a static permittivity of 12 to 21 by axis. Of two sites it is on the one that is lowest at a charge of +1, by 0.33 eV in PBEsol. Its other charges were started only there, and on another site its levels may differ.", "Only the nearest neighbours are listed, so longer bonds may be left out.", "The remaining notes are on the crystal's structure and ground state.", "The gap in r²SCAN is typically 20 to 30% too narrow, by our tests."], "caution": "Some of these results are doubtful; see the notes after them.", "values": {"host_band_gap_eV": 3.78, "stable_charges": [1, 0], "transition_levels": [{"charges": "+1/0", "above_valence_band_eV": 3.76, "below_conduction_band_eV": 0.02, "kind": "shallow donor"}]}, "structure": {"cell": {"a": 7.314, "b": 10.228, "c": 7.479}, "sites": [["Ca", "4a", 0, 0, 0], ["Ca", "4c", 0.25, 0.25, 0.25], ["Sb", "4b", 0, 0, 0.5], ["Sb", "4d", 0.25, 0.25, 0.75], ["O", "4e", 0, 0.25, 0.8472], ["O", "8h", 0, 0.0938, 0.2713], ["O", "16j", 0.2086, 0.1182, 0.5634]], "relaxed_in": "r²SCAN", "starting_structure": "a calculated one from the Materials Project"}, "ground_state": {"method": "r²SCAN", "program": "our DFT code", "energy_above_hull_meV_per_atom": 0, "magnetic_order": "none"}, "notes_on_the_results": {"notes": ["VASP then ran HSE06 on two of the defect's structures and on the perfect cell, with the atoms held. Those are the states that were stable in r²SCAN or might become so, with any other spin that lay lowest in PBEsol but that neither of the two could hold, and the hybrid hasn't tested any other charge. The valence-band top is the perfect cell's highest level, moved by r²SCAN's step from its k-point to the true top, and the gap of 3.8 eV is HSE06's by our DFT code. These values leave out spin–orbit coupling, which hardly changes the ground state's gap.", "As the Fermi level rises through the gap, the defect's charge goes from +1 to 0. (+1/0) is shallow: no deeper state of its electron was found, and a hydrogen-like model with a calculated band mass of 0.35 free-electron masses binds it by roughly 0.018 eV. No negative state was found to be stable in the gap.", "Counting from the valence-band top, the study from r²SCAN's energies, in the same gap, has (+1/0) shallow, about 0.018 eV from the conduction-band bottom by a hydrogen-like model.", "At a charge of +1, it has 8 O at 2.44 to 2.69 Å, where Ca had 8 O at 2.43 to 2.72 Å.", "In HSE06 some of the charge is in a band at a charge of 0, so that state is left out.", "Where La has a partly filled d or f shell, its levels are less sure, since its structures and spins come from semilocal functionals, and a hybrid too can misplace such a shell. At a charge of −1 the extra electrons spread widely from each of the search's usual starting structures that settled in PBEsol, whose conduction band lies too low. So four distorted starting structures were relaxed again at a k-point where that band lies 0.92 eV higher. The lowest structure that kept those electrons localised was relaxed in r²SCAN at the usual k-point, and kept them there too.", "These further numbers aren't settled. A state at a charge of 0 isn't counted, since some of the charge is in a band. If it is counted, then by HSE06's own states, at +1 and 0, (+1/0) lies 0.28 eV inside the conduction band. The energy of so spread an electron depends on the cell. At its one k-point, the perfect crystal's lowest empty level lies 0.52 eV above the conduction-band bottom, and the electron gains up to 0.12 eV by exchange with itself.", "A shallow level's depth isn't the hybrid's own, since the model takes its mass and permittivity from the study in r²SCAN. HSE06 often makes so wide a gap too narrow, by a few tenths of an eV or, in the widest, by over 2 eV, so levels may lie further from one edge or both than is given, and one just inside the true gap may be missed.", "The remaining notes are on the crystal's structure and ground state.", "Only estimates put some other structures of this formula higher, so one may still be lower. They rest partly on a stored DFT result in our DFT code's r²SCAN+rVV10, shifted by a fit to the scale of our DFT code's r²SCAN, and partly on structures that a learned potential relaxed, and DFT didn't."]}, "run_times": {"this_property": ["Our DFT code, r²SCAN single point (22 atoms, 45 k-points): 6 s on 4 vCPUs (Intel Xeon 6975P-C).", "Our DFT code, HSE06 single point with band energies (22 atoms, 45 k-points, bands at 2 k-points): 1.9 min on 16 vCPUs (AMD EPYC).", "Our DFT code, r²SCAN single point with band energies (22 atoms, 4×4×4 k-mesh, bands at 4 k-points): 14 s on 4 vCPUs (Intel Xeon 6975P-C).", "Our DFT code, r²SCAN DFPT Γ-point phonons, permittivity and Born charges with their ground state (22 atoms, 45 k-points, further k-points of its own for the field's response): 55 s on 16 vCPUs (AMD EPYC).", "pydefect, finite-size charge corrections, 17 runs: 2 to 4 s each on 4 vCPUs, summing to 43 s.", "Its runs, timed or not, include those on the perfect crystal, and the semilocal search for the defect's structures."]}}